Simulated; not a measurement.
{"formula": "CaInSn2", "space_group": "P4/mmm", "property": "optical response and colour of a metal", "method": {"name": "r²SCAN", "program": "dft", "known_error": "In our tests on 21 metals, its reflectance near 633 nm missed the measured one by 4 percentage points in the median, but by 19 to 28 in copper, TiN and AuAl₂, and in an earlier test by 38 in VN."}, "notes": ["The spectrum is that of independent particles, without local fields or spin–orbit coupling. The free electrons' damping isn't calculated, but taken as 0.1 eV. The transitions between bands are smeared by 0.1 eV, and their lifetimes, which would smooth peaks and dips, are left out.", "A reflectance is a flat surface's at normal incidence, and the colour is that of its mirror reflection in daylight. They and ε are means over polarisations. The film is free-standing and has that mean ε, and the sunlight is AM1.5G. The sphere is far smaller than the wavelength, and a value for a range is a mean over photon energy.", "The lowest plasmon is taken as the first energy at which ε₁ rises through zero with an ε₂ under 2, or under 5 if that zero is sharp. The strongest peak of energy loss can lie far higher. Over 8 eV ε₁ often grazes zero, so the plasmon can be many eV wide, and another zero could have counted. Its energy hasn't been tested against measurement.", "The remaining notes are on the crystal's structure and ground state.", "r²SCAN puts grey tin, the reference for Sn, about 0.1 eV per atom too far below white tin, the metal (against the real difference in Mehl et al., arXiv:2010.07168). So a metal's formation energy can be about 0.1 eV too high for each Sn atom, as our fit to measured intermetallics also finds, with a wide scatter. That changes its energy above the hull only where elemental Sn is a competing phase."], "values": {"unscreened_plasma_energy_of_free_electrons_eV": 7.52, "least_unscreened_plasma_energy_over_polarisations_eV": 6.85, "polarisation_of_plasmon_and_onset": "across c", "lowest_plasmon_eV": 12.46, "interband_onset_eV": null, "reflectance_percent": {"450 nm": 76, "550 nm": 77, "633 nm": 78, "650 nm": 79}, "permittivity_at_633_nm": {"ε1": -22, "ε2": 18}, "interband_ε2": {"0.5 eV": 86, "0.75 eV": 49, "1 eV": 39, "1.25 eV": 32, "1.5 eV": 26, "2 eV": 17, "3 eV": 7.3, "5 eV": 5.0}, "plasmonic_quality_−ε1/ε2_at_633_nm": 1.2, "colour_CIELAB": {"L*": 90, "a*": 1, "b*": 1, "C*": 1}, "sunlight_absorbed_by_an_opaque_piece_percent": 19, "daylight_through_a_10_nm_film_percent": 21, "width_of_hyperbolic_range_eV": 0.0, "absorption_of_a_small_sphere_in_water_um2_per_um3": {"400 to 700 nm": 11, "700 to 1350 nm": 2.3}, "mean_interband_ε2_from_800_to_2500_nm": 43}, "structure": {"cell": {"a": 4.791, "c": 4.589}, "sites": [["Ca", "1a", 0, 0, 0], ["In", "1c", 0.5, 0.5, 0], ["Sn", "2e", 0, 0.5, 0.5]], "relaxed_in": "r²SCAN", "starting_structure": "a calculated one from the Alexandria database"}, "ground_state": {"method": "r²SCAN", "program": "dft", "energy_above_hull_meV_per_atom": 47, "magnetic_order": "none"}, "notes_on_the_results": {"notes": ["The free electrons' plasma energy is 7.52 eV (7.8 across c and 6.9 along c). The plasmon is given for light polarised across c, where the crystal conducts best. With the transitions between bands, the lowest plasmon lies at 12.46 eV, where that polarisation's ε₁ rises through zero and ε₂, with the free electrons' part, is 0.21.", "For light polarised across c, the ε₂ of the transitions between bands is already over 1 at 0.3 eV, the lowest energy that is looked at, so no onset is given. A clear window, in which it stays under 1 just above the plasmon, is looked for only where the plasmon lies under 5 eV.", "At 633 nm, depending on the polarisation, it reflects 81% across c and 72% along c, a contrast of 9 points.", "The absorption of a small sphere of it in water has no strong, clear peak between 0.5 and 5 eV, but rises to 106 μm² per μm³ by 5 eV. The sphere's plasmon needs ε₁ near −3.5 and a small ε₂."]}, "run_times": {"this_property": ["r²SCAN single point with independent-particle optics (4 atoms, 588 k-points, 294-point k-mesh for the optics, 61 bands, k·p interpolation between the k-points): 34 s on 4 vCPUs (AMD EPYC)."]}}